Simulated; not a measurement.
{"formula": "Ba3Ag2Si2", "space_group": "C2/m", "property": "relaxed structure and formation energy", "method": {"name": "r²SCAN", "program": "dft", "known_error": "On alloys and other crystals with few anions or none in our tests, it missed measured formation enthalpies by 0.05 eV per atom and volumes by 1.5% on average. Its competing phases and elements may have used any of our builds. Put on one zero, their energies agreed within 0.13 meV per atom in nine of ten, but about one magnetic run in fifty ended in another state."}, "notes": ["A learned potential took the relaxation's first steps, and DFT finished it. No distortion of lower symmetry was looked for, except any that an order of spins or orbitals brings, so the crystal may be unstable against one.", "The hull is built from a list of measured and predicted phases of these elements, in the same method. Most of those were relaxed by a learned potential and then loosely by DFT, which in a few left the potential's cell as it was.", "In our tests the cohesive energies of 22 transition metals missed by 0.4 eV per atom on average, and a compound carries its elements' errors in proportion.", "The states at the Fermi level are averaged over about 0.1 eV.", "A label such as Ba1 counts that element's sites, in the structure's order.", "The formation energy is relative to bcc Ba, fcc Ag and diamond Si.", "Our list of phases has no other structure of this formula, so none was compared."], "structure": {"cell": {"a": 11.908, "b": 4.973, "c": 7.919, "beta": 110.02}, "sites": [["Ba", "2a", 0, 0, 0], ["Ba", "4i", 0.1784, 0, 0.6287], ["Ag", "4i", 0.3148, 0, 0.0831], ["Si", "4i", 0.4825, 0, 0.641]], "relaxed_in": "r²SCAN", "before_relaxation": {"source": "a calculated one from the Alexandria database", "space_group": "C2/m", "cell": {"a": 11.984, "b": 5.014, "c": 7.999, "beta": 110.54}, "sites": [["Ba", "2a", 0, 0, 0], ["Ba", "4i", 0.1788, 0, 0.6292], ["Ag", "4i", 0.316, 0, 0.0842], ["Si", "4i", 0.4808, 0, 0.6385]]}}, "values": {"formation_energy_eV_per_atom": -0.364, "energy_above_hull_meV_per_atom": 64, "cohesive_energy_eV_per_atom": 3.39, "band_gap_eV": 0.0, "states_at_fermi_level_per_eV_per_atom": 0.67, "unenhanced_sommerfeld_coefficient_mJ_per_K2_per_mol_of_atoms": 1.58, "density_g_per_cm3": 5.15, "volume_Å3_per_atom": 31.47, "magnetic_order": "none", "dimensions_of_bonding": 3, "is_polar": false, "nearest_neighbours_Å": {"Si–Si": 2.41, "Ag–Si": 2.64, "Ba–Ag": 3.36}, "neighbours": {"Ba1": "6 Ag (4 at 3.53 and 2 at 3.58 Å), 4 Si at 3.73 Å and 2 Ba at 4.18 Å", "Ba2": "3 Ag (2 at 3.36 and 1 at 3.40 Å), 5 Si (2 at 3.41, 2 at 3.43 and 1 at 3.59 Å) and 4 Ba (2 at 3.95, 1 at 4.03 and 1 at 4.18 Å)", "Ag": "1 Si at 2.64 Å, 2 Ag at 2.98 Å and 6 Ba at 3.36 to 3.58 Å", "Si": "1 Si at 2.41 Å, 1 Ag at 2.64 Å (Si–Si–Ag 112°) and 7 Ba at 3.41 to 3.73 Å"}, "lowest_mixture_of_other_formulas": [{"formula": "BaSi", "space_group": "Cmcm", "share_of_atoms": 0.571, "formation_energy_eV_per_atom": -0.531, "structure_is_from": "the Materials Project"}, {"formula": "BaAg2", "space_group": "P6/mmm", "share_of_atoms": 0.429, "formation_energy_eV_per_atom": -0.291, "structure_is_from": "the Materials Project"}], "energy_above_that_mixture_meV_per_atom": 64}, "notes_on_the_results": {"notes": ["The BaAg₂ in the mixture lies 7 meV per atom below a measured form, which is in space group Imma (COD 2009180).", "No moments survive from a start with parallel spins. The first, coarse run had moments, which died in the relaxation."]}, "run_times": {"relaxation_and_ground_state": ["The learned potential PET-MAD, first guess at the structure, which DFT may not use (7 atoms): 13 s on 4 vCPUs (AMD EPYC).", "r²SCAN single point, 3 runs (7 atoms): from 6 s (180 k-points, light settings) to 27 s (50 k-points, spin-polarised) on 4 vCPUs, summing to 52 s.", "r²SCAN single point (7 atoms, 480 k-points): 9 s on 16 vCPUs (AMD EPYC).", "r²SCAN relaxation (7 atoms, 200 k-points, spin-polarised, 5 steps): 16 s on 16 vCPUs (AMD EPYC).", "r²SCAN single point with band energies (7 atoms, 240 k-points, bands at 282 k-points): 9 s on 16 vCPUs (AMD EPYC).", "Together these used 13 vCPU-minutes."]}}